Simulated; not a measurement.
{"series": "dissociative adsorption, as the cover of the other sites changes (reaction: PH₃(g) → PH₂* + H*; crystal: Ge; face: (001)-2×1; at the two atoms of one dimer (bare Ge and bare Ge))", "what_changes": "the cover of the other sites", "about": "These values are gathered from the members' own records, and the series may have further members that aren't given here. A pair of members is compared in the methods that have both. The methods disagree on it if two put it in opposite orders, each by more than any stated margin, and it's otherwise too close to tell if one is within that margin. Signs are counted likewise. A percentage is null where the mean size is within the margin. Agreement between methods doesn't show that they're right.", "quantities": [{"quantity": "the barrier from the lowest earlier minimum on the surface to the saddle, in eV", "methods_and_checks": [{"for": ["Cl", "H"], "about": "Plane-wave PAW DFT on slabs in the DFT code, with no zero-point terms. A learned potential proposed the structures, r²SCAN+rVV10 converged them, and any other method is a single point on those. This sort of step missed our check against measurements. Against 3 measured activation energies of hydrides' and HCl's sticking on Si(001) and Ge(001), with zero-point terms added and the lowest of our mechanisms for each, r²SCAN+rVV10 was off by 0.33 eV on average (98% of their mean size), and too low in each. On the same structures the error was 0.26 eV (77%) in HSE06-D3(BJ), 0.21 eV (62%) in rev-vdW-DF2, 0.19 eV (57%) in RPBE. An apparent activation energy of sticking is only a rough measure of the saddle's energy from the gas. RPBE has no dispersion term, so can put a state that dispersion binds, as it does a large adsorbed molecule, far too high. The methods' agreement is therefore also counted without it. A value “on a cluster” is a hybrid's on the slab, corrected to the named method on a cluster that is cut from it, and so isn't independent of that hybrid's."}, {"for": ["none"], "about": "Plane-wave PAW DFT on slabs in the DFT code, with no zero-point terms. A learned potential proposed the structures, r²SCAN+rVV10 converged them, and any other method is a single point on those. This sort of step missed our check against measurements. Against 3 measured activation energies of hydrides' and HCl's sticking on Si(001) and Ge(001), with zero-point terms added and the lowest of our mechanisms for each, r²SCAN+rVV10 was off by 0.33 eV on average (98% of their mean size), and too low in each. On the same structures the error was 0.26 eV (77%) in HSE06-D3(BJ), 0.21 eV (62%) in rev-vdW-DF2, 0.19 eV (57%) in RPBE. An apparent activation energy of sticking is only a rough measure of the saddle's energy from the gas. RPBE has no dispersion term, so can put a state that dispersion binds, as it does a large adsorbed molecule, far too high. The methods' agreement is therefore also counted without it."}], "members": [{"member": "Cl", "r²SCAN+rVV10": 1.02, "HSE06-D3(BJ)": 1.14, "rev-vdW-DF2": 1.15, "RPBE": 1.14, "ωB97M-V on a cluster": 1.4}, {"member": "H", "r²SCAN+rVV10": 0.76, "HSE06-D3(BJ)": 0.86, "rev-vdW-DF2": 0.83, "RPBE": 0.82, "ωB97M-V on a cluster": 1.12}, {"member": "none", "r²SCAN+rVV10": 0.85, "HSE06-D3(BJ)": 0.97, "rev-vdW-DF2": 0.88, "RPBE": 0.87}], "agreement": {"margin": 0.03, "all methods but RPBE and ωB97M-V on a cluster": {"on_each_member's_sign": {"agree": 3, "disagree": 0}, "on_each_pair's_order": {"agree": 3, "disagree": 0}}, "all methods": {"on_each_member's_sign": {"agree": 3, "disagree": 0}, "on_each_pair's_order": {"agree": 3, "disagree": 0}}, "HSE06-D3(BJ) against r²SCAN+rVV10": {"on_each_member's_sign": {"agree": 3, "disagree": 0}, "on_each_pair's_order": {"agree": 3, "disagree": 0}, "mean_difference": 0.113, "mean_absolute_difference_as_percent_of_the_mean_size": 12.9, "mean_absolute_difference_in_changes_between_members_as_percent_of_their_mean_size": 7.7}, "rev-vdW-DF2 against r²SCAN+rVV10": {"on_each_member's_sign": {"agree": 3, "disagree": 0}, "on_each_pair's_order": {"agree": 3, "disagree": 0}, "mean_difference": 0.0767, "mean_absolute_difference_as_percent_of_the_mean_size": 8.7, "mean_absolute_difference_in_changes_between_members_as_percent_of_their_mean_size": 38.5}, "RPBE against r²SCAN+rVV10": {"on_each_member's_sign": {"agree": 3, "disagree": 0}, "on_each_pair's_order": {"agree": 3, "disagree": 0}, "mean_difference": 0.0667, "mean_absolute_difference_as_percent_of_the_mean_size": 7.6, "mean_absolute_difference_in_changes_between_members_as_percent_of_their_mean_size": 38.5}, "ωB97M-V on a cluster against r²SCAN+rVV10": {"on_each_member's_sign": {"agree": 2, "disagree": 0}, "on_each_pair's_order": {"agree": 1, "disagree": 0}, "mean_difference": 0.37, "mean_absolute_difference_as_percent_of_the_mean_size": 41.6, "mean_absolute_difference_in_changes_between_members_as_percent_of_their_mean_size": 7.7}}}, {"quantity": "the largest rise on the whole way from the reactants to the products, any desorption included, in eV", "methods_and_checks": [{"for": ["Cl", "H"], "about": "Plane-wave PAW DFT on slabs in the DFT code, with no zero-point terms. A learned potential proposed the structures, r²SCAN+rVV10 converged them, and any other method is a single point on those. This sort of step missed our check against measurements. Against 3 measured activation energies of hydrides' and HCl's sticking on Si(001) and Ge(001), with zero-point terms added and the lowest of our mechanisms for each, r²SCAN+rVV10 was off by 0.33 eV on average (98% of their mean size), and too low in each. On the same structures the error was 0.26 eV (77%) in HSE06-D3(BJ), 0.21 eV (62%) in rev-vdW-DF2, 0.19 eV (57%) in RPBE. An apparent activation energy of sticking is only a rough measure of the saddle's energy from the gas. RPBE has no dispersion term, so can put a state that dispersion binds, as it does a large adsorbed molecule, far too high. The methods' agreement is therefore also counted without it. A value “on a cluster” is a hybrid's on the slab, corrected to the named method on a cluster that is cut from it, and so isn't independent of that hybrid's."}, {"for": ["none"], "about": "Plane-wave PAW DFT on slabs in the DFT code, with no zero-point terms. A learned potential proposed the structures, r²SCAN+rVV10 converged them, and any other method is a single point on those. This sort of step missed our check against measurements. Against 3 measured activation energies of hydrides' and HCl's sticking on Si(001) and Ge(001), with zero-point terms added and the lowest of our mechanisms for each, r²SCAN+rVV10 was off by 0.33 eV on average (98% of their mean size), and too low in each. On the same structures the error was 0.26 eV (77%) in HSE06-D3(BJ), 0.21 eV (62%) in rev-vdW-DF2, 0.19 eV (57%) in RPBE. An apparent activation energy of sticking is only a rough measure of the saddle's energy from the gas. RPBE has no dispersion term, so can put a state that dispersion binds, as it does a large adsorbed molecule, far too high. The methods' agreement is therefore also counted without it."}], "members": [{"member": "Cl", "r²SCAN+rVV10": 1.02, "HSE06-D3(BJ)": 1.14, "rev-vdW-DF2": 1.15, "RPBE": 1.14, "ωB97M-V on a cluster": 1.4}, {"member": "H", "r²SCAN+rVV10": 0.76, "HSE06-D3(BJ)": 0.86, "rev-vdW-DF2": 0.83, "RPBE": 0.82, "ωB97M-V on a cluster": 1.12}, {"member": "none", "r²SCAN+rVV10": 0.85, "HSE06-D3(BJ)": 0.97, "rev-vdW-DF2": 0.88, "RPBE": 0.87}], "agreement": {"margin": 0.03, "all methods but RPBE and ωB97M-V on a cluster": {"on_each_member's_sign": {"agree": 3, "disagree": 0}, "on_each_pair's_order": {"agree": 3, "disagree": 0}}, "all methods": {"on_each_member's_sign": {"agree": 3, "disagree": 0}, "on_each_pair's_order": {"agree": 3, "disagree": 0}}, "HSE06-D3(BJ) against r²SCAN+rVV10": {"on_each_member's_sign": {"agree": 3, "disagree": 0}, "on_each_pair's_order": {"agree": 3, "disagree": 0}, "mean_difference": 0.113, "mean_absolute_difference_as_percent_of_the_mean_size": 12.9, "mean_absolute_difference_in_changes_between_members_as_percent_of_their_mean_size": 7.7}, "rev-vdW-DF2 against r²SCAN+rVV10": {"on_each_member's_sign": {"agree": 3, "disagree": 0}, "on_each_pair's_order": {"agree": 3, "disagree": 0}, "mean_difference": 0.0767, "mean_absolute_difference_as_percent_of_the_mean_size": 8.7, "mean_absolute_difference_in_changes_between_members_as_percent_of_their_mean_size": 38.5}, "RPBE against r²SCAN+rVV10": {"on_each_member's_sign": {"agree": 3, "disagree": 0}, "on_each_pair's_order": {"agree": 3, "disagree": 0}, "mean_difference": 0.0667, "mean_absolute_difference_as_percent_of_the_mean_size": 7.6, "mean_absolute_difference_in_changes_between_members_as_percent_of_their_mean_size": 38.5}, "ωB97M-V on a cluster against r²SCAN+rVV10": {"on_each_member's_sign": {"agree": 2, "disagree": 0}, "on_each_pair's_order": {"agree": 1, "disagree": 0}, "mean_difference": 0.37, "mean_absolute_difference_as_percent_of_the_mean_size": 41.6, "mean_absolute_difference_in_changes_between_members_as_percent_of_their_mean_size": 7.7}}}, {"quantity": "the saddle's energy from the gas, in eV", "methods_and_checks": [{"for": ["Cl", "H"], "about": "Plane-wave PAW DFT on slabs in the DFT code, with no zero-point terms. A learned potential proposed the structures, r²SCAN+rVV10 converged them, and any other method is a single point on those. This sort of step missed our check against measurements. Against 3 measured activation energies of hydrides' and HCl's sticking on Si(001) and Ge(001), with zero-point terms added and the lowest of our mechanisms for each, r²SCAN+rVV10 was off by 0.33 eV on average (98% of their mean size), and too low in each. On the same structures the error was 0.26 eV (77%) in HSE06-D3(BJ), 0.21 eV (62%) in rev-vdW-DF2, 0.19 eV (57%) in RPBE. An apparent activation energy of sticking is only a rough measure of the saddle's energy from the gas. RPBE has no dispersion term, so can put a state that dispersion binds, as it does a large adsorbed molecule, far too high. The methods' agreement is therefore also counted without it. A value “on a cluster” is a hybrid's on the slab, corrected to the named method on a cluster that is cut from it, and so isn't independent of that hybrid's."}, {"for": ["none"], "about": "Plane-wave PAW DFT on slabs in the DFT code, with no zero-point terms. A learned potential proposed the structures, r²SCAN+rVV10 converged them, and any other method is a single point on those. This sort of step missed our check against measurements. Against 3 measured activation energies of hydrides' and HCl's sticking on Si(001) and Ge(001), with zero-point terms added and the lowest of our mechanisms for each, r²SCAN+rVV10 was off by 0.33 eV on average (98% of their mean size), and too low in each. On the same structures the error was 0.26 eV (77%) in HSE06-D3(BJ), 0.21 eV (62%) in rev-vdW-DF2, 0.19 eV (57%) in RPBE. An apparent activation energy of sticking is only a rough measure of the saddle's energy from the gas. RPBE has no dispersion term, so can put a state that dispersion binds, as it does a large adsorbed molecule, far too high. The methods' agreement is therefore also counted without it."}], "members": [{"member": "Cl", "r²SCAN+rVV10": -0.48, "HSE06-D3(BJ)": -0.48, "rev-vdW-DF2": -0.17, "RPBE": 0.35, "ωB97M-V on a cluster": -0.12}, {"member": "H", "r²SCAN+rVV10": -0.2, "HSE06-D3(BJ)": -0.21, "rev-vdW-DF2": 0.02, "RPBE": 0.4, "ωB97M-V on a cluster": 0.14}, {"member": "none", "r²SCAN+rVV10": -0.19, "HSE06-D3(BJ)": -0.16, "rev-vdW-DF2": 0.06, "RPBE": 0.47}], "agreement": {"margin": 0.03, "all methods but RPBE and ωB97M-V on a cluster": {"on_each_member's_sign": {"agree": 1, "disagree": 1, "too_close_to_tell": 1}, "on_each_pair's_order": {"agree": 2, "disagree": 0, "too_close_to_tell": 1}}, "all methods": {"on_each_member's_sign": {"agree": 0, "disagree": 3}, "on_each_pair's_order": {"agree": 2, "disagree": 0, "too_close_to_tell": 1}}, "HSE06-D3(BJ) against r²SCAN+rVV10": {"on_each_member's_sign": {"agree": 3, "disagree": 0}, "on_each_pair's_order": {"agree": 2, "disagree": 0, "too_close_to_tell": 1}, "mean_difference": 0.00667, "mean_absolute_difference_as_percent_of_the_mean_size": 4.6, "mean_absolute_difference_in_changes_between_members_as_percent_of_their_mean_size": 13.8}, "rev-vdW-DF2 against r²SCAN+rVV10": {"on_each_member's_sign": {"agree": 1, "disagree": 1, "too_close_to_tell": 1}, "on_each_pair's_order": {"agree": 2, "disagree": 0, "too_close_to_tell": 1}, "mean_difference": 0.26, "mean_absolute_difference_as_percent_of_the_mean_size": 89.7, "mean_absolute_difference_in_changes_between_members_as_percent_of_their_mean_size": 31.0}, "RPBE against r²SCAN+rVV10": {"on_each_member's_sign": {"agree": 0, "disagree": 3}, "on_each_pair's_order": {"agree": 2, "disagree": 0, "too_close_to_tell": 1}, "mean_difference": 0.697, "mean_absolute_difference_as_percent_of_the_mean_size": 240.2, "mean_absolute_difference_in_changes_between_members_as_percent_of_their_mean_size": 79.3}, "ωB97M-V on a cluster against r²SCAN+rVV10": {"on_each_member's_sign": {"agree": 1, "disagree": 1}, "on_each_pair's_order": {"agree": 1, "disagree": 0}, "mean_difference": 0.35, "mean_absolute_difference_as_percent_of_the_mean_size": 102.9, "mean_absolute_difference_in_changes_between_members_as_percent_of_their_mean_size": 7.1}}}, {"quantity": "the adsorption energy, in eV", "methods_and_checks": [{"for": ["Cl", "H"], "about": "Plane-wave PAW DFT on slabs in the DFT code, with no zero-point terms. A learned potential proposed the structures, r²SCAN+rVV10 converged them, and any other method is a single point on those. This sort of step missed our check against measurements. Against 3 measured activation energies of hydrides' and HCl's sticking on Si(001) and Ge(001), with zero-point terms added and the lowest of our mechanisms for each, r²SCAN+rVV10 was off by 0.33 eV on average (98% of their mean size), and too low in each. On the same structures the error was 0.26 eV (77%) in HSE06-D3(BJ), 0.21 eV (62%) in rev-vdW-DF2, 0.19 eV (57%) in RPBE. An apparent activation energy of sticking is only a rough measure of the saddle's energy from the gas. RPBE has no dispersion term, so can put a state that dispersion binds, as it does a large adsorbed molecule, far too high. The methods' agreement is therefore also counted without it. A value “on a cluster” is a hybrid's on the slab, corrected to the named method on a cluster that is cut from it, and so isn't independent of that hybrid's."}, {"for": ["none"], "about": "Plane-wave PAW DFT on slabs in the DFT code, with no zero-point terms. A learned potential proposed the structures, r²SCAN+rVV10 converged them, and any other method is a single point on those. This sort of step missed our check against measurements. Against 3 measured activation energies of hydrides' and HCl's sticking on Si(001) and Ge(001), with zero-point terms added and the lowest of our mechanisms for each, r²SCAN+rVV10 was off by 0.33 eV on average (98% of their mean size), and too low in each. On the same structures the error was 0.26 eV (77%) in HSE06-D3(BJ), 0.21 eV (62%) in rev-vdW-DF2, 0.19 eV (57%) in RPBE. An apparent activation energy of sticking is only a rough measure of the saddle's energy from the gas. RPBE has no dispersion term, so can put a state that dispersion binds, as it does a large adsorbed molecule, far too high. The methods' agreement is therefore also counted without it."}], "members": [{"member": "Cl", "r²SCAN+rVV10": -1.5, "HSE06-D3(BJ)": -1.61, "rev-vdW-DF2": -1.32, "RPBE": -0.79, "ωB97M-V on a cluster": -1.52}, {"member": "H", "r²SCAN+rVV10": -0.96, "HSE06-D3(BJ)": -1.07, "rev-vdW-DF2": -0.81, "RPBE": -0.41, "ωB97M-V on a cluster": -0.98}, {"member": "none", "r²SCAN+rVV10": -1.04, "HSE06-D3(BJ)": -1.13, "rev-vdW-DF2": -0.83, "RPBE": -0.4}], "agreement": {"margin": 0.03, "all methods but RPBE and ωB97M-V on a cluster": {"on_each_member's_sign": {"agree": 3, "disagree": 0}, "on_each_pair's_order": {"agree": 2, "disagree": 0, "too_close_to_tell": 1}}, "all methods": {"on_each_member's_sign": {"agree": 3, "disagree": 0}, "on_each_pair's_order": {"agree": 2, "disagree": 0, "too_close_to_tell": 1}}, "HSE06-D3(BJ) against r²SCAN+rVV10": {"on_each_member's_sign": {"agree": 3, "disagree": 0}, "on_each_pair's_order": {"agree": 3, "disagree": 0}, "mean_difference": -0.103, "mean_absolute_difference_as_percent_of_the_mean_size": 8.9, "mean_absolute_difference_in_changes_between_members_as_percent_of_their_mean_size": 3.7}, "rev-vdW-DF2 against r²SCAN+rVV10": {"on_each_member's_sign": {"agree": 3, "disagree": 0}, "on_each_pair's_order": {"agree": 2, "disagree": 0, "too_close_to_tell": 1}, "mean_difference": 0.18, "mean_absolute_difference_as_percent_of_the_mean_size": 15.4, "mean_absolute_difference_in_changes_between_members_as_percent_of_their_mean_size": 11.1}, "RPBE against r²SCAN+rVV10": {"on_each_member's_sign": {"agree": 3, "disagree": 0}, "on_each_pair's_order": {"agree": 2, "disagree": 0, "too_close_to_tell": 1}, "mean_difference": 0.633, "mean_absolute_difference_as_percent_of_the_mean_size": 54.3, "mean_absolute_difference_in_changes_between_members_as_percent_of_their_mean_size": 29.6}, "ωB97M-V on a cluster against r²SCAN+rVV10": {"on_each_member's_sign": {"agree": 2, "disagree": 0}, "on_each_pair's_order": {"agree": 1, "disagree": 0}, "mean_difference": -0.02, "mean_absolute_difference_as_percent_of_the_mean_size": 1.6, "mean_absolute_difference_in_changes_between_members_as_percent_of_their_mean_size": 0.0}}}, {"quantity": "the reaction energy, in eV", "methods_and_checks": [{"for": ["Cl", "H"], "about": "Plane-wave PAW DFT on slabs in the DFT code, with no zero-point terms. A learned potential proposed the structures, r²SCAN+rVV10 converged them, and any other method is a single point on those. This sort of step missed our check against measurements. Against 3 measured activation energies of hydrides' and HCl's sticking on Si(001) and Ge(001), with zero-point terms added and the lowest of our mechanisms for each, r²SCAN+rVV10 was off by 0.33 eV on average (98% of their mean size), and too low in each. On the same structures the error was 0.26 eV (77%) in HSE06-D3(BJ), 0.21 eV (62%) in rev-vdW-DF2, 0.19 eV (57%) in RPBE. An apparent activation energy of sticking is only a rough measure of the saddle's energy from the gas. RPBE has no dispersion term, so can put a state that dispersion binds, as it does a large adsorbed molecule, far too high. The methods' agreement is therefore also counted without it. A value “on a cluster” is a hybrid's on the slab, corrected to the named method on a cluster that is cut from it, and so isn't independent of that hybrid's."}, {"for": ["none"], "about": "Plane-wave PAW DFT on slabs in the DFT code, with no zero-point terms. A learned potential proposed the structures, r²SCAN+rVV10 converged them, and any other method is a single point on those. This sort of step missed our check against measurements. Against 3 measured activation energies of hydrides' and HCl's sticking on Si(001) and Ge(001), with zero-point terms added and the lowest of our mechanisms for each, r²SCAN+rVV10 was off by 0.33 eV on average (98% of their mean size), and too low in each. On the same structures the error was 0.26 eV (77%) in HSE06-D3(BJ), 0.21 eV (62%) in rev-vdW-DF2, 0.19 eV (57%) in RPBE. An apparent activation energy of sticking is only a rough measure of the saddle's energy from the gas. RPBE has no dispersion term, so can put a state that dispersion binds, as it does a large adsorbed molecule, far too high. The methods' agreement is therefore also counted without it."}], "members": [{"member": "Cl", "r²SCAN+rVV10": -1.77, "HSE06-D3(BJ)": -1.83, "rev-vdW-DF2": -1.35, "RPBE": -0.9, "ωB97M-V on a cluster": -1.81}, {"member": "H", "r²SCAN+rVV10": -1.73, "HSE06-D3(BJ)": -1.8, "rev-vdW-DF2": -1.35, "RPBE": -1.01, "ωB97M-V on a cluster": -1.79}, {"member": "none", "r²SCAN+rVV10": -1.57, "HSE06-D3(BJ)": -1.61, "rev-vdW-DF2": -1.2, "RPBE": -0.84}], "agreement": {"margin": 0.03, "all methods but RPBE and ωB97M-V on a cluster": {"on_each_member's_sign": {"agree": 3, "disagree": 0}, "on_each_pair's_order": {"agree": 2, "disagree": 0, "too_close_to_tell": 1}}, "all methods": {"on_each_member's_sign": {"agree": 3, "disagree": 0}, "on_each_pair's_order": {"agree": 2, "disagree": 1}}, "HSE06-D3(BJ) against r²SCAN+rVV10": {"on_each_member's_sign": {"agree": 3, "disagree": 0}, "on_each_pair's_order": {"agree": 2, "disagree": 0, "too_close_to_tell": 1}, "mean_difference": -0.0567, "mean_absolute_difference_as_percent_of_the_mean_size": 3.4, "mean_absolute_difference_in_changes_between_members_as_percent_of_their_mean_size": 15.0}, "rev-vdW-DF2 against r²SCAN+rVV10": {"on_each_member's_sign": {"agree": 3, "disagree": 0}, "on_each_pair's_order": {"agree": 2, "disagree": 0, "too_close_to_tell": 1}, "mean_difference": 0.39, "mean_absolute_difference_as_percent_of_the_mean_size": 23.1, "mean_absolute_difference_in_changes_between_members_as_percent_of_their_mean_size": 25.0}, "RPBE against r²SCAN+rVV10": {"on_each_member's_sign": {"agree": 3, "disagree": 0}, "on_each_pair's_order": {"agree": 2, "disagree": 1}, "mean_difference": 0.773, "mean_absolute_difference_as_percent_of_the_mean_size": 45.8, "mean_absolute_difference_in_changes_between_members_as_percent_of_their_mean_size": 75.0}, "ωB97M-V on a cluster against r²SCAN+rVV10": {"on_each_member's_sign": {"agree": 2, "disagree": 0}, "on_each_pair's_order": {"agree": 0, "disagree": 0, "too_close_to_tell": 1}, "mean_difference": -0.05, "mean_absolute_difference_as_percent_of_the_mean_size": 2.9, "mean_absolute_difference_in_changes_between_members_as_percent_of_their_mean_size": 50.0}}}]}